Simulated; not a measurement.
{"formula": "FeNi9Sn2", "space_group": "P4/mmm", "property": "relaxed structure and formation energy", "method": {"name": "r²SCAN", "program": "dft", "known_error": "On magnetic metals in our tests, it missed measured formation enthalpies by 0.08 eV per atom and volumes by 2% on average. Its competing phases and elements may have used any of our builds. Put on one zero, their energies agreed within 0.13 meV per atom in nine of ten, but about one magnetic run in fifty ended in another state."}, "notes": ["A learned potential took the relaxation's first steps, and DFT finished it. No distortion of lower symmetry was looked for, except any that an order of spins or orbitals brings, so the crystal may be unstable against one.", "The values with spin–orbit coupling rest on a further run, with no atom moved and the spins started along c. All the others leave it out.", "The hull is built from a list of measured and predicted phases of these elements, in the same method. Most of those were relaxed by a learned potential and then loosely by DFT, which in a few left the potential's cell as it was.", "In our tests the cohesive energies of 22 transition metals missed by 0.4 eV per atom on average, and a compound carries its elements' errors in proportion.", "The states at the Fermi level are averaged over about 0.1 eV.", "A label such as Ni1 counts that element's sites, in the structure's order.", "Our list of phases has no other structure of this formula, so none was compared.", "r²SCAN puts the magnetic metals Cr, Fe and Co too low in energy beside many of their compounds, so one that has been made can seem unstable, most of all where that element is among its competing phases. In our tests, the formation energies of CoSb, Co₂P, Zr₂Co, HfCo₂, FeGe, FeSi and Cr₃Si lay about 0.1 to 0.2 eV per atom above measured ones, but those of Pt's alloys with Cr or Fe (CrPt₃, FePt, FePt₃ and Fe₃Pt) lay about as far below. r²SCAN puts grey tin, the reference for Sn, about 0.1 eV per atom too far below white tin, the metal (against the real difference in Mehl et al., arXiv:2010.07168). So a metal's formation energy can be about 0.1 eV too high for each Sn atom, as our fit to measured intermetallics also finds, with a wide scatter. That changes its energy above the hull only where elemental Sn is a competing phase.", "r²SCAN can give a metal moments that are too large, or that the real one lacks, and can choose the wrong order."], "caution": "Some of these results are doubtful; see the notes after them.", "structure": {"cell": {"a": 3.65, "c": 10.812}, "sites": [["Fe", "1a", 0, 0, 0], ["Ni", "1c", 0.5, 0.5, 0], ["Ni", "2e", 0, 0.5, 0.5], ["Ni", "2h", 0.5, 0.5, 0.3285], ["Ni", "4i", 0, 0.5, 0.1524], ["Sn", "2g", 0, 0, 0.3274]], "relaxed_in": "r²SCAN", "before_relaxation": {"source": "a calculated one from the Alexandria database", "space_group": "P4/mmm", "cell": {"a": 3.685, "c": 10.946}, "sites": [["Fe", "1a", 0, 0, 0], ["Ni", "1c", 0.5, 0.5, 0], ["Ni", "2e", 0, 0.5, 0.5], ["Ni", "2h", 0.5, 0.5, 0.3286], ["Ni", "4i", 0, 0.5, 0.1523], ["Sn", "2g", 0, 0, 0.3265]]}}, "values": {"formation_energy_eV_per_atom": -0.115, "energy_above_hull_meV_per_atom": 19, "cohesive_energy_eV_per_atom": 4.54, "band_gap_eV": 0.0, "states_at_fermi_level_per_eV_per_atom": 0.43, "unenhanced_sommerfeld_coefficient_mJ_per_K2_per_mol_of_atoms": 1.02, "density_g_per_cm3": 9.47, "volume_Å3_per_atom": 12.01, "magnetic_order": "ferromagnetic", "kind_of_order_is_decided_in_this_method": false, "net_moment_μB_per_formula_unit": 6.12, "formation_energy_with_spin_orbit_eV_per_atom": -0.114, "band_gap_with_spin_orbit_eV": 0.0, "states_at_fermi_level_with_spin_orbit_per_eV_per_atom": 0.41, "dimensions_of_bonding": 3, "is_polar": false, "nearest_neighbours_Å": {"Fe–Ni": 2.46, "Ni–Ni": 2.46, "Ni–Sn": 2.58}, "neighbours": {"Fe": "12 Ni (8 at 2.46 and 4 at 2.58 Å) [cuboctahedron]", "Ni1": "8 Ni at 2.46 Å and 4 Fe at 2.58 Å [cuboctahedron]", "Ni2": "8 Ni (4 at 2.58 and 4 at 2.60 Å) and 4 Sn at 2.61 Å [cuboctahedron]", "Ni3": "4 Sn at 2.58 Å and 8 Ni (4 at 2.60 and 4 at 2.64 Å) [cuboctahedron]", "Ni4": "2 Fe at 2.46 Å, 8 Ni (2 at 2.46, 4 at 2.58 and 2 at 2.64 Å) and 2 Sn at 2.63 Å [cuboctahedron]", "Sn": "12 Ni (4 at 2.58, 4 at 2.61 and 4 at 2.63 Å) [cuboctahedron]"}, "shortest_distances_of_other_pairs_Å": {"Fe–Sn": 3.54, "Fe–Fe": 3.65, "Sn–Sn": 3.65}, "lowest_mixture_of_other_formulas": [{"formula": "FeNi8", "space_group": "I4/mmm", "share_of_atoms": 0.45, "formation_energy_eV_per_atom": -0.06, "structure_is_from": "Alexandria"}, {"formula": "Ni3Sn2", "space_group": "Pnma", "share_of_atoms": 0.417, "formation_energy_eV_per_atom": -0.215, "structure_is_from": "the Materials Project"}, {"formula": "FeNi3", "space_group": "Pm-3m", "share_of_atoms": 0.133, "formation_energy_eV_per_atom": -0.13, "structure_is_from": "the Materials Project"}], "energy_above_that_mixture_meV_per_atom": 19}, "notes_on_the_results": {"notes": ["The formation energy is relative to ferromagnetic bcc Fe, ferromagnetic fcc Ni and grey Sn.", "The relaxed crystal is itself among the listed phases, one from Alexandria.", "The magnetic order is undecided, since the lowest states are too close to rank with confidence."]}, "run_times": {"relaxation_and_ground_state": ["The learned potential PET-OMat, first guess at the structure, which DFT may not use (12 atoms): 12 s on 4 vCPUs (Intel Xeon).", "r²SCAN single point, 6 runs (12 atoms): from 14 s (324 k-points, light settings) to 32 s (324 k-points, spin-polarised, light settings) on 4 vCPUs (Intel Xeon), summing to 2.5 min.", "r²SCAN single point, 9 runs (spin-polarised): from 11 s (12 atoms, 784 k-points) to 51 s (24 atoms, 392 k-points) on 16 vCPUs, summing to 4.8 min.", "r²SCAN relaxation, 2 runs (spin-polarised): 13 s (12 atoms, 256 k-points, 5 steps) and 59 s (24 atoms, 392 k-points, 4 steps) on 16 vCPUs.", "r²SCAN single point with band energies (12 atoms, 784 k-points, bands at 156 k-points, spin-polarised): 18 s on 16 vCPUs (AMD EPYC).", "r²SCAN single point with density of states (12 atoms, 128 k-points, 1,024-point k-mesh for the density of states, spin-polarised): 25 s on 16 vCPUs (Intel Xeon).", "r²SCAN+SOC single point with density of states (12 atoms, 128 k-points, 1,024-point k-mesh for the density of states): 55 s on 16 vCPUs (Intel Xeon).", "Together these used 2.2 vCPU-hours."]}}